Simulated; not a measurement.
{"formula": "Sr2Au3Sn6", "space_group": "P-62m", "property": "Bader charges", "method": {"name": "r²SCAN, with Bader's analysis of the density", "program": "our DFT code", "known_error": "In our tests on over 100 crystals, our DFT code's and VASP's mean charges of an element differed by 0.01 e in the median, and by about 0.3 e at most, in perchlorates, where our DFT code's match a calculation with all the electrons."}, "notes": ["A Bader charge is not an oxidation state: in a salt it's usually smaller, and in an alloy it also counts how the atoms share the space.", "Our own script averages the atoms' charges, and gives any maximum of the density on a bond between two like atoms of a non-metal or metalloid to those atoms.", "Electrons between the atoms, as in an electride, count as an atom's unless the density has a maximum there.", "The values leave out spin–orbit coupling.", "The remaining notes are on the crystal's structure and ground state.", "r²SCAN puts grey tin, the reference for Sn, about 0.1 eV per atom too far below white tin, the metal (against the real difference in Mehl et al., arXiv:2010.07168). So a metal's formation energy can be about 0.1 eV too high for each Sn atom, as our fit to measured intermetallics also finds, with a wide scatter. That changes its energy above the hull only where elemental Sn is a competing phase."], "structure": {"cell": {"a": 8.435, "c": 4.829}, "sites": [["Sr", "2c", "1/3", "2/3", 0], ["Au", "3g", 0.3593, 0, 0.5], ["Sn", "3f", 0.2059, 0, 0], ["Sn", "3g", 0.6777, 0, 0.5]], "relaxed_in": "r²SCAN", "starting_structure": "a calculated one from the Alexandria database"}, "values": {"mean_charges_e": {"Sr": 1.43, "Au": -1.14, "Sn": 0.09}, "mean_basin_volumes_Å3": {"Sr": 21.0, "Au": 29.9, "Sn": 27.6}}, "ground_state": {"method": "r²SCAN", "program": "our DFT code", "energy_above_hull_meV_per_atom": 77, "magnetic_order": "none"}, "run_times": {"this_property": ["Our DFT code, r²SCAN single point with Bader charges (11 atoms, 360 k-points): 48 s on 4 vCPUs (AMD EPYC)."]}}